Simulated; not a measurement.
{"formula": "Pb2TmSbO6", "space_group": "C2/m", "property": "orbital make-up of the electronic states", "method": {"name": "r²SCAN, with Löwdin's projections of the states", "program": "our DFT code", "known_error": "In our tests on 61 crystals, our DFT code and VASP agreed within 0.05 eV on a centre and 1 point on a share nine times in ten, but another choice of orbitals often changes a share by 10 to 60% of itself, and typically moves a centre by 0.1 eV, or by 0.3 for an early metal's d and 0.7 for a metal's p."}, "notes": ["Our DFT code projects the states on free atoms' orbitals, made orthogonal by Löwdin's method, and our own script averages over energy, so counts and shares are approximate.", "A shell's centre is the mean energy of the middle 80% of its filled states, over all its element's atoms, and its marks are the means around their 10% and 90% points. Its count includes its share of the bonds, so a formally empty shell has one too.", "What a shell has below the lowest energy that is counted, as in the 2s bands of N, O and F, is left out, so its count can be short.", "Energies are from the valence-band top, and states are counted down to −12 eV, or −17 for Pb 6s and Sb 5s. A shell may have gaps between its marks, so its centre is a mean and needn't be a level. Weight in a distant band can pull a mark far out, and the centre too.", "The shares of the highest filled and the lowest empty state are means over any states that are degenerate with them. Those within 0.3 eV can differ, since a flatter band nearby can outweigh that state.", "The rest of the states lies in shells that aren't named, such as most elements' outer s, or in no orbital, as between the atoms. Most metals' empty p shells aren't projected on, so their neighbours' counts and shares take in part of that weight.", "The d shell of Tm is wide enough to take in part of the neighbours' states, so its weight in the filled states can be too high.", "These states are calculated without spin–orbit coupling, which would split Pb 6p and Sb 5p.", "The remaining notes are on the crystal's structure and ground state.", "A real form can lie above another if it is made at high pressure or temperature. DFT can also misrank two forms, as r²SCAN puts rutile above anatase, and hcp Co above bcc.", "Tm is calculated as trivalent, with its 4f electrons held in the core, so their moment and levels are left out. Its PAW file is pslibrary's, regenerated with an added f projector that was set by agreement with VASP.", "Tm's empty 4f level may really lie below the conduction band, and narrow the gap.", "The gap in r²SCAN is usually too narrow, unless a real 4f level lies inside it.", "With spin–orbit coupling a gap in r²SCAN is usually too narrow, so it needn't be nearer the real one than the gap without.", "The ground state's values with spin–orbit coupling are our DFT code's without it, plus the changes that VASP finds in r²SCAN, since our DFT code can't add it with our PAW files that hold 4f electrons in the core."], "caution": "The crystal's structure or ground state is in some doubt; see the notes after the results.", "structure": {"cell": {"a": 10.004, "b": 5.821, "c": 5.889, "beta": 125.11}, "sites": [["Pb", "4i", 0.2466, 0, 0.7281], ["Tm", "2a", 0, 0, 0], ["Sb", "2d", 0, 0.5, 0.5], ["O", "4i", 0.264, 0, 0.1956], ["O", "8j", 0.0431, 0.2593, 0.3083]], "relaxed_in": "r²SCAN", "starting_structure": "a calculated one from the Materials Project"}, "values": {"filled_shells": {"Pb 6s": {"electrons_per_atom": 1.9, "centre_eV": -5.66, "lower_mark_eV": -7.3, "upper_mark_eV": -0.5}, "Pb 6p": {"electrons_per_atom": 0.9, "centre_eV": -2.95, "lower_mark_eV": -4.5, "upper_mark_eV": -1.5}, "Tm 5d": {"electrons_per_atom": 1.3, "centre_eV": -3.59, "lower_mark_eV": -7.2, "upper_mark_eV": -1.4}, "Sb 5s": {"electrons_per_atom": 0.7, "centre_eV": -7.94, "lower_mark_eV": -8.2, "upper_mark_eV": -7.2}, "Sb 5p": {"electrons_per_atom": 1.1, "centre_eV": -4.68, "lower_mark_eV": -5.5, "upper_mark_eV": -3.9}, "O 2p": {"electrons_per_atom": 5.0, "centre_eV": -2.32, "lower_mark_eV": -5.4, "upper_mark_eV": -0.7}}, "shares_within_0.3_eV_of_the_valence_band_top_percent": {"O 2p": 78, "Pb 6s": 18, "Pb 6p": 1, "Tm 5d": 1, "the rest": 2}, "shares_within_0.3_eV_of_the_conduction_band_bottom_percent": {"Pb 6p": 73, "O 2p": 8, "Tm 5d": 3, "the rest": 15}, "shares_of_the_highest_filled_state_percent": {"O 2p": 75, "Pb 6s": 22, "Pb 6p": 1, "the rest": 1}, "shares_of_the_lowest_empty_state_percent": {"Pb 6p": 74, "O 2p": 6, "Tm 5d": 4, "the rest": 16}}, "ground_state": {"method": "r²SCAN", "program": "our DFT code", "energy_above_hull_meV_per_atom": 24, "magnetic_order_without_4f_moments": "none"}, "notes_on_the_results": {"notes": ["The remaining notes are on the crystal's structure and ground state.", "Another structure of this formula, one from the Materials Project in space group C2/c, lies 7 meV per atom below the crystal.", "The ground state's band edges weren't searched for again with spin–orbit coupling, so its gap with that may be too wide."]}, "run_times": {"this_property": ["Our DFT code, r²SCAN single point with density of states (10 atoms, 6×6×6 k-mesh, 14×14×14 k-mesh for the density of states): 40 s on 16 vCPUs (AMD EPYC)."]}}